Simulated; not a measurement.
{"formula": "Rb3Mg2CdF9", "space_group": "P-3m1", "property": "spin–orbit splittings at the band edges", "method": {"name": "r²SCAN with spin–orbit coupling", "program": "dft", "known_error": "In our tests on 11 semiconductors with no atom heavier than tellurium, r²SCAN's split-off energies were typically 5% under the measured ones (in Carrier and Wei, arXiv:cond-mat/0403409), while its gaps are usually too narrow, and its spin splittings have had only one test against measurement (Sakano et al., arXiv:1205.3005)."}, "notes": ["The bands, and so the gap, were made self-consistent with spin–orbit coupling, with no atom moved.", "The crystal has an inversion, which with time reversal keeps every level twofold, so no band's spins are split.", "The remaining notes are on the crystal's structure and ground state.", "The gap of a halide in r²SCAN is typically 25 to 35% too narrow, by our tests."], "structure": {"cell": {"a": 5.885, "c": 7.239}, "sites": [["Rb", "1a", 0, 0, 0], ["Rb", "2d", "1/3", "2/3", 0.3348], ["Mg", "2d", "1/3", "2/3", 0.846], ["Cd", "1b", 0, 0, 0.5], ["F", "3e", 0.5, 0, 0], ["F", "6i", 0.1757, 0.8243, 0.6816]], "relaxed_in": "r²SCAN", "starting_structure": "a calculated one from the Alexandria database"}, "values": {"r²SCAN_gap_without_the_coupling_eV": 6.34, "r²SCAN_gap_with_the_coupling_eV": 6.32, "valence_top_at": "A", "conduction_bottom_at": "Γ", "valence_spin_splitting_meV": 0, "valence_spin_splitting_coefficient_α_eV_Å": 0, "conduction_spin_splitting_meV": 0, "conduction_spin_splitting_coefficient_α_eV_Å": 0}, "ground_state": {"method": "r²SCAN", "program": "dft", "energy_above_hull_meV_per_atom": 2, "magnetic_order": "none"}, "notes_on_the_results": {"notes": ["Without the coupling, neither edge is a threefold level that lies clear of the other bands, so no split-off energy is given."]}, "run_times": {"this_property": ["r²SCAN+SOC single point with band energies (15 atoms, 4×4×4 k-mesh, with a search for the band edges over many further k-points): 6 s on 16 vCPUs (AMD EPYC)."]}}